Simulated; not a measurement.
{"formula": "MgGeSb2", "space_group": "I-42d", "property": "point defect", "of": {"defect": "Ge on Mg's site"}, "method": {"name": "r²SCAN+rVV10 supercell at one k-point, searched from several starting structures in PBEsol, corrected for its size, and set against HSE06's band edges", "program": "VASP 6.6.1, with our DFT code for the band edges and the permittivity, and pydefect 0.10.1 for the correction"}, "notes": ["Charges from +2 to −4 were calculated, in a supercell of 48 atoms whose images lie 11.8 Å apart. There, at one mean-value k-point, away from Γ, VASP relaxed 27 defect structures with PBEsol, and then, with r²SCAN+rVV10, the best at each charge that the defect held. A relaxation stops, often at its first step in the second functional, once it is predicted to gain under 4 meV more in the first or 8 meV in the second, and that gain is counted. One that runs out of steps may have up to 50 meV left. The size correction (after Kumagai and Oba) uses a static permittivity of 14.1 to 14.9 by axis.", "Only the nearest neighbours are listed, so longer bonds may be left out.", "The remaining notes are on the crystal's structure and ground state.", "Without spin–orbit coupling, a narrow gap in r²SCAN+rVV10 of a compound of Sb, Te, Hg or Tl can be too wide as well as too narrow.", "With spin–orbit coupling a gap in r²SCAN+rVV10 is usually too narrow, so it needn't be nearer the real one than the gap without."], "caution": "Some of these results are doubtful; see the notes after them.", "values": {"stable_charges": null, "transition_levels": null, "formation_energy_with_fermi_level_at_valence_band_top_eV": null, "formation_energy_with_fermi_level_in_mid_gap_eV": null}, "structure": {"cell": {"a": 6.41, "c": 12.089}, "sites": [["Mg", "4a", 0, 0, 0], ["Ge", "4b", 0, 0, 0.5], ["Sb", "8d", 0.2717, 0.25, 0.125]], "relaxed_in": "r²SCAN+rVV10", "starting_structure": "a calculated one from the Alexandria database"}, "ground_state": {"method": "r²SCAN+rVV10", "program": "our DFT code", "energy_above_hull_meV_per_atom": 94, "magnetic_order": "none"}, "notes_on_the_results": {"notes": ["The band edges are HSE06's, by our DFT code, 1.0 eV apart. Aligned by the mean electrostatic potential, HSE06's valence-band top lies 0.16 eV below r²SCAN+rVV10's, and its conduction-band bottom 0.10 eV above r²SCAN+rVV10's, whose gap is 0.73 eV with the supercell's settings. These values leave out spin–orbit coupling, which narrows the ground state's gap by 0.16 eV. Unless it is said below, a deep level stays put while those edges move, so its depth changes by that edge's shift.", "The defect's levels aren't settled, since at a charge of −4 the whole cell rearranged. Started from the same rearrangement, the perfect supercell gains nothing that matters in PBEsol, so the rearrangement is the defect's own, and reaches too far for this cell.", "The study goes on without counting those runs of the defect, so none of the numbers below is settled. That leaves no calculated state at a charge of −4, though one there may be stable. It may lie far lower, so any formation energy below may be far too high, and any charge beyond those that were calculated is a guess. As the Fermi level rises through the gap, the defect's charge goes from +2 to +1, then 0. (+2/+1) lies 0.34 eV above the valence-band top and 0.66 eV below the conduction-band bottom. (+1/0) lies 0.51 eV above the valence-band top and 0.49 eV below the conduction-band bottom.", "At a charge of +2, it has 4 Sb at 2.73 Å, where Mg had 4 Sb at 2.81 Å. At a charge of +1, with one unpaired electron and 51% of the atoms' spin on two Sb and one Ge, it has 4 Sb at 2.76 Å, where Mg had 4 Sb at 2.81 Å. At a charge of 0, it has 4 Sb at 2.73 to 2.78 Å, where Mg had 4 Sb at 2.81 Å, and lies 0.3 Å off the site.", "Formation energy, not settled: 1.09 eV with the Fermi level in mid-gap (0.25 eV at the valence-band top and 1.10 eV at the conduction-band bottom), under the conditions of growth that favour the defect most, with chemical potentials, counted from the elements at 0 K, of 0.00 eV for Ge and −0.82 eV for Mg, in equilibrium with elemental Ge, elemental Sb and solid Mg₃Sb₂ from the Materials Project. These energies put the crystal 94 meV per atom above its competing phases of other formulas, so it is taken as level with them, which narrows the chemical potentials' range or fixes them.", "At a charge of 0 the defect can capture a hole from the valence-band top, which frees 0.51 eV. Its luminescence isn't settled, since its levels aren't, so these numbers are only for information. The atoms then move, by 8.2 amu^½ Å in mass-weighted distance, and give 0.29 eV to phonons, so the emission peaks at 0.22 eV. By the forces that set off that motion, the phonons' mean energy is 13 meV, and so the Huang–Rhys factor is 23. That makes the band 0.14 eV wide at half its height in the cold, and 0.29 eV at 300 K. The two states' parabolas cross 0.04 eV up, which is the classical barrier to capture without light. Any error in HSE06's gap passes into these energies.", "At a charge of −4 at least one starting structure didn't settle, or rearranged the whole cell, and is left out.", "These further numbers aren't settled. A state at a charge of −4 isn't counted, since the whole cell rearranged. If it is counted, then by r²SCAN+rVV10's own states, at +2, +1, 0, −1, −2, −3 and −4, the uncounted state at a charge of −4 misses being stable by 0.86 eV."], "on_the_method": {"known_error": "This sort of defect wasn't checked systematically, but donors' levels deeper than 0.1 eV were 0.4 eV from measured ones on average, and anion vacancies' 0.6 eV; formation energies were 0.5 eV off for Schottky and Frenkel pairs, nearly all in halides, and a like calculation of neutral oxygen vacancies was 0.8 eV off."}}, "run_times": {"this_property": ["Our DFT code, r²SCAN single point, 2 runs (8 atoms): 8 s (36 k-points) and 11 s (147 k-points) on 4 vCPUs (AMD EPYC).", "Our DFT code, r²SCAN single point with band energies, 2 runs (8 atoms, 5×5×5 k-mesh): 9 s (bands at 7 k-points) and 21 s (bands at 61 k-points) on 4 vCPUs (AMD EPYC).", "Our DFT code, HSE06 single point with band energies (8 atoms, 75 k-points, bands at 3 k-points): 64 s on 16 vCPUs (AMD EPYC).", "Our DFT code, r²SCAN single point with band energies (8 atoms, 75 k-points, bands at 4 k-points): 7 s on 4 vCPUs (AMD EPYC).", "Our DFT code, r²SCAN DFPT Γ-point phonons, permittivity and Born charges with their ground state (8 atoms, 147 k-points, further k-points of its own for the field's response): 59 s on 16 vCPUs (AMD EPYC).", "pydefect, finite-size charge corrections, 31 runs: 2 to 3 s each on 4 vCPUs, summing to 84 s.", "Its runs, timed or not, include those on the perfect crystal, and any on an element, but not those behind its hull of competing phases."]}}